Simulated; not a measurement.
{"material": "amorphous Al₆₄La₁₈Y₁₈ oxide", "family": "amorphous high-κ oxides", "design": {"base": "Al", "second": "Y", "second_percent": 18, "third": "La", "third_percent": 18, "fourth": null, "fourth_percent": 0, "nitrogen": 0}, "nominal_atomic_percent": {"Al": 25.6, "La": 7.2, "O": 60.0, "Y": 7.2}, "method": "One cell of this glass, which learned potentials quenched from the melt and DFT then relaxed. One cell's values scatter about the glass's. Springs kept the hot anions from pairing. So fast a quench leaves more disorder than a real glass has, and the composition may really crystallise or unmix. VASP then calculated the cells in r²SCAN+rVV10 at one k-point, without spin. A cell counts as relaxed if no force is over 0.15 eV/Å. A learned potential proposes how the ions follow a strain or a field, and directions in which it slides are pinned. That can leave one cell's modulus a fifth too high. The moduli are Voigt's averages, an upper bound. Neighbours are counted within 1.32 times the cation's usual distance to its three nearest anions, and their means are over the cations. The mean bond length averages each kind of bond's median. The formation energy is from the elements' crystals and molecules, whose runs had their own cutoff and k-meshes, with no correction. The electrons' responses are plain r²SCAN's. The spectrum is of independent electrons on a finer mesh, with the empty bands raised by HSE06's shift. Tauc's line is fitted where α is 30,000 to 200,000 per cm, and no gap is given where it ends well below the cells' lowest transitions. The index is at 633 nm, from ε∞ in a finite field, with that spectrum's dispersion.", "check_against_measurements": {"summary": "Against measurements on dense films and bulk glasses of oxides and oxynitrides, this method's mean error, and its root-mean-square error in a change, were: density 1% low and 5% (45 cases); Young's modulus 18% low and 21% (29 cases); index 1% high and 3% (34 cases); dielectric constant κ 3% low and 37% (76 cases); Tauc gap 13% low and 23% (31 cases, and 1 with no value). Over amorphous materials of all sorts, they were 1% high and 2% for 50 bond lengths, and 1% high and 13% for 53 coordination numbers. No formation energy or thermal conductivity was compared.", "properties": {"density": {"bar": "met", "least_change_taken_as_resolved": "12%"}, "Young's modulus": {"bar": "missed, with an error in a change of 21% (23% among films), against a bar of 11% and 64% for predicting no change", "least_change_taken_as_resolved": "26%"}, "refractive index": {"bar": "missed, with an error in a change of 4.1% among films, against a bar of 3.5% and 19% for predicting no change", "least_change_taken_as_resolved": "7%"}, "dielectric constant κ": {"bar": "missed, with an error in a change of 37% (45% among films), against a bar of 15% and 90% for predicting no change", "least_change_taken_as_resolved": "57%"}, "Tauc gap": {"bar": "missed, with an error in a change of 23%, against a bar of 9% and 39% for predicting no change", "least_change_taken_as_resolved": "26%"}, "mean bond length": {"bar": "missed, with an error in a change of 2.7% among films, against a bar of 2% and 22% for predicting no change", "least_change_taken_as_resolved": "4%"}, "mean coordination number": {"bar": "missed, with an error in a change of 13% (15% among films), against a bar of 10% and 69% for predicting no change", "least_change_taken_as_resolved": "17%"}}}, "atoms_in_the_cell": {"Al": 26, "La": 7, "O": 60, "Y": 7}, "density_g_per_cm3": 4.235, "youngs_modulus_gpa": 130.594, "mean_coordination": 5.225, "mean_bond_length_angstrom": 2.089, "formation_energy_ev_per_atom": -3.461, "static_dielectric_constant": 12.202, "refractive_index": 1.805, "tauc_gap_ev": 6.084, "bulk_modulus_gpa": 113.721, "shear_modulus_gpa": 49.898, "electronic_dielectric_constant": 3.196, "hse06_gap_between_levels_at_gamma_ev": 5.354, "failures": [], "structure_from_the_learned_potential": {"cubic_cell_side_angstrom": 10.872, "positions_angstrom": {"Al": [[7.39, 5.641, 1.999], [4.881, 5.869, 3.132], [5.963, 2.744, 6.612], [3.458, 4.943, 6.139], [3.691, 6.92, 8.821], [7.313, 0.054, 1.014], [2.134, 2.305, 4.964], [4.552, 0.38, 5.481], [1.45, 7.501, 4.221], [9.472, 7.208, 3.01], [2.435, 1.823, 9.978], [6.618, 7.94, 8.401], [8.893, 4.293, 10.653], [2.048, 5.505, 2.099], [9.506, 9.765, 2.205], [4.101, 4.117, 8.732], [0.032, 10.673, 9.007], [9.994, 2.293, 9.218], [6.787, 2.348, 9.465], [0.725, 5.353, 5.554], [2.757, 0.246, 7.382], [10.15, 4.308, 3.382], [5.359, 6.738, 10.777], [6.607, 5.341, 5.059], [10.173, 2.532, 6.05], [8.232, 8.12, 5.894]], "La": [[1.777, 8.35, 0.452], [4.901, 10.22, 9.962], [0.676, 1.979, 1.793], [1.044, 5.126, 9.3], [8.778, 5.15, 7.447], [7.457, 2.229, 3.626], [4.282, 8.152, 5.585]], "O": [[6.854, 9.195, 5.61], [7.53, 4.317, 0.832], [9.437, 0.698, 8.627], [4.17, 7.97, 10.351], [5.821, 10.031, 1.345], [4.137, 10.132, 6.838], [5.611, 5.97, 1.419], [7.949, 0.114, 2.692], [9.457, 5.783, 9.865], [6.846, 1.085, 10.611], [3.062, 2.19, 0.705], [0.594, 1.617, 5.367], [5.29, 3.181, 9.718], [9.596, 2.736, 2.886], [7.872, 6.528, 5.19], [2.94, 10.252, 0.697], [10.322, 8.118, 1.649], [8.914, 1.346, 5.654], [10.185, 4.165, 5.211], [5.033, 7.5, 7.775], [2.536, 3.374, 9.183], [0.719, 1.191, 9.931], [9.538, 9.238, 6.453], [3.135, 5.501, 7.788], [5.603, 2.051, 2.234], [2.271, 6.45, 5.439], [9.101, 5.483, 2.669], [7.812, 7.407, 1.977], [4.828, 5.597, 5.161], [5.872, 1.503, 5.379], [1.138, 10.459, 7.594], [10.832, 10.762, 2.721], [2.051, 3.988, 5.555], [6.473, 4.853, 3.377], [10.403, 3.157, 7.704], [10.803, 6.599, 4.28], [4.553, 3.666, 7.032], [2.163, 7.22, 2.679], [6.617, 1.719, 7.853], [4.455, 5.547, 9.823], [8.72, 9.942, 0.592], [9.061, 8.82, 3.799], [1.747, 5.884, 0.421], [6.78, 9.646, 8.646], [10.643, 8.991, 9.473], [1.372, 8.957, 5.182], [0.074, 6.036, 7.098], [8.286, 3.283, 9.283], [8.041, 7.366, 7.577], [4.599, 10.231, 4.079], [10.382, 3.325, 10.676], [5.167, 7.536, 3.558], [3.304, 0.738, 8.945], [6.843, 7.261, 10.027], [3.148, 1.352, 6.035], [0.896, 4.352, 2.746], [2.036, 7.567, 8.864], [3.613, 4.826, 2.53], [2.477, 1.732, 3.37], [7.118, 3.964, 6.023]], "Y": [[8.924, 7.907, 10.663], [10.634, 10.503, 4.909], [4.877, 3.625, 1.0], [7.826, 10.868, 7.147], [6.64, 9.062, 3.263], [0.579, 8.236, 7.367], [3.967, 0.543, 2.239]]}}, "structure_relaxed_by_dft": {"cubic_cell_side_angstrom": 10.848, "positions_angstrom": {"Al": [[7.353, 5.624, 1.984], [4.85, 5.843, 3.127], [5.958, 2.731, 6.616], [3.455, 4.93, 6.124], [3.694, 6.904, 8.784], [7.305, 0.072, 1.045], [2.136, 2.302, 4.959], [4.56, 0.363, 5.483], [1.429, 7.493, 4.199], [9.428, 7.164, 3.008], [2.44, 1.81, 9.967], [6.623, 7.911, 8.346], [8.865, 4.303, 10.639], [2.045, 5.484, 2.073], [9.47, 9.731, 2.233], [4.078, 4.104, 8.714], [0.032, 10.666, 9.003], [9.947, 2.31, 9.201], [6.777, 2.353, 9.454], [0.722, 5.344, 5.536], [2.751, 0.255, 7.365], [10.129, 4.286, 3.365], [5.366, 6.715, 10.74], [6.595, 5.333, 5.041], [10.153, 2.548, 6.061], [8.254, 8.143, 5.784]], "La": [[1.766, 8.333, 0.436], [4.914, 10.22, 9.947], [0.673, 1.949, 1.786], [1.023, 5.109, 9.261], [8.749, 5.18, 7.433], [7.445, 2.229, 3.645], [4.226, 8.127, 5.569]], "O": [[6.84, 9.21, 5.592], [7.474, 4.303, 0.81], [9.414, 0.713, 8.619], [4.199, 7.967, 10.296], [5.808, 10.02, 1.348], [4.124, 10.1, 6.835], [5.582, 5.968, 1.419], [7.943, 0.091, 2.729], [9.455, 5.785, 9.847], [6.848, 1.119, 10.628], [3.092, 2.158, 0.709], [0.606, 1.631, 5.404], [5.27, 3.171, 9.695], [9.581, 2.702, 2.893], [7.849, 6.53, 5.124], [2.921, 10.221, 0.702], [10.287, 8.095, 1.668], [8.895, 1.367, 5.669], [10.164, 4.157, 5.194], [5.047, 7.44, 7.712], [2.519, 3.36, 9.177], [0.726, 1.184, 9.946], [9.534, 9.257, 6.431], [3.106, 5.484, 7.767], [5.601, 2.02, 2.262], [2.261, 6.448, 5.422], [9.064, 5.444, 2.644], [7.78, 7.387, 1.972], [4.811, 5.564, 5.132], [5.874, 1.488, 5.383], [1.125, 10.462, 7.578], [10.812, 10.722, 2.733], [2.052, 3.99, 5.518], [6.454, 4.833, 3.366], [10.392, 3.19, 7.708], [10.772, 6.569, 4.261], [4.545, 3.661, 7.017], [2.156, 7.194, 2.665], [6.593, 1.695, 7.857], [4.459, 5.537, 9.781], [8.706, 9.937, 0.612], [9.022, 8.753, 3.845], [1.762, 5.875, 0.395], [6.778, 9.61, 8.652], [10.631, 8.98, 9.471], [1.389, 8.946, 5.174], [0.071, 6.032, 7.074], [8.263, 3.303, 9.252], [8.056, 7.388, 7.5], [4.586, 10.198, 4.076], [10.341, 3.313, 10.669], [5.121, 7.515, 3.551], [3.309, 0.736, 8.926], [6.856, 7.192, 9.963], [3.164, 1.351, 6.017], [0.884, 4.331, 2.704], [2.05, 7.578, 8.822], [3.598, 4.788, 2.514], [2.446, 1.703, 3.369], [7.102, 3.96, 6.019]], "Y": [[8.901, 7.915, 10.632], [10.635, 10.512, 4.919], [4.887, 3.597, 1.009], [7.809, 10.833, 7.121], [6.584, 9.045, 3.265], [0.571, 8.23, 7.349], [3.95, 0.525, 2.246]]}}, "run_times": ["melt and quench on the learned potential PET-MAD-S 1.6 (with VASP's single points, to correct its pressure), 6 runs (100 atoms): 4,751 to 6,690 s each on 4 vCPUs (AMD EPYC).", "r²SCAN+rVV10 relaxation in VASP, 6 runs (100 atoms): 245 to 651 s each on 16 vCPUs (AMD EPYC, Intel Xeon).", "r²SCAN response to a field in VASP, 4 runs (100 atoms): 2,147 to 2,490 s each on 16 vCPUs (AMD EPYC).", "r²SCAN+rVV10 force constants in VASP, 4 runs (100 atoms): 572 to 833 s each on 16 vCPUs (AMD EPYC, Intel Xeon).", "r²SCAN+rVV10 elastic constants in VASP, 6 runs (100 atoms): 856 to 2,325 s each on 16 vCPUs (AMD EPYC, Intel Xeon).", "HSE06 levels in VASP, 4 runs (100 atoms): 135 to 261 s each on 16 vCPUs (AMD EPYC, Intel Xeon).", "r²SCAN optical spectrum in VASP, 4 runs (100 atoms): 649 to 1,295 s each on 16 vCPUs (AMD EPYC, Intel Xeon)."]}